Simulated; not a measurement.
{"formula": "Ti2O2(PO4)", "space_group": "C2/m", "property": "a calculation that gave no result", "of": {"calculation": "magnetocrystalline anisotropy", "settings": {"functional": "r2SCAN", "self-consistent": false}}, "method": {"name": "magnetocrystalline anisotropy, for the crystal as relaxed in r²SCAN+U (U = 1.4 eV on Ti)", "program": "dft"}, "notes": ["The remaining notes are on the crystal's structure and ground state.", "r²SCAN+U can choose the wrong magnetic order, or give one to a crystal that really has none.", "A U can give moments to a compound with one d electron that really has none, as it does the metal SrVO₃, and VO₂, whose ions really pair.", "With a U, an order of the d orbitals can distort a crystal far more than it really does."], "caution": "The crystal's structure or ground state is in some doubt; see the notes after the results.", "structure": {"cell": {"a": 13.287, "b": 9.515, "c": 5.878, "beta": 111.33}, "sites": [["Ti", "4i", 0.1531, 0, 0.3485], ["Ti", "4i", 0.3249, 0, 0.9905], ["P", "4g", 0, 0.2478, 0], ["O", "4i", 0.2356, 0, 0.6822], ["O", "4i", 0.2525, 0, 0.1867], ["O", "8j", 0.0558, 0.1576, 0.2256], ["O", "8j", 0.0832, 0.3419, 0.9472]], "relaxed_in": "r²SCAN+U (U = 1.4 eV on Ti)", "starting_structure": "a calculated one from the Alexandria database"}, "ground_state": {"method": "r²SCAN+U", "program": "dft", "energy_above_hull_meV_per_atom": 168, "magnetic_order": "antiferromagnetic", "kind_of_order_is_decided_in_this_method": false}, "notes_on_the_results": {"notes": ["The anisotropy is not settled, since second variation couldn't be solved, and self-consistent runs alone aren't made for an order of so low a symmetry. The finest k-mesh has 45 points, with a smearing of 0.05 eV.", "The remaining notes are on the crystal's structure and ground state.", "The crystal's relaxation began in space group Ibam with 18 atoms in the primitive cell, and didn't keep that symmetry.", "The magnetic order is undecided, since the lowest states are too close to rank with confidence.", "The gap depends on the order: in r²SCAN+U and on the same k-points, another state, with a net moment of 1.0 μB per formula unit, has a gap that is 0.14 eV narrower."]}, "run_times": {"this_calculation": ["r²SCAN single point with force-theorem magnetic anisotropy, stopped by an error (18 atoms, 36 k-points, spin-polarised): 57 s on 16 vCPUs (AMD EPYC).", "r²SCAN single point (18 atoms, 36 k-points, spin-polarised): 74 s on 4 vCPUs (AMD EPYC).", "r²SCAN single point (18 atoms, 45 k-points, spin-polarised): 30 s on 16 vCPUs (AMD EPYC).", "pymatgen, Ewald sums of magnetic dipoles: 1 s on 4 vCPUs (Intel Xeon).", "Together these used 28 vCPU-minutes."]}}